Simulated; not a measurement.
{"formula": "AuS", "space_group": "C2/m", "property": "large polarons", "method": {"name": "r²SCAN+rVV10, by Fröhlich's model and Feynman's solution of it, from the band masses, the Born charges and the vibrations at Γ, with the response to a field in r²SCAN", "program": "dft", "known_error": "In our tests on six simple semiconductors and halides, the electrons' coupling lay within 20% of the value that follows from measurements in five (listed by Devreese, arXiv:cond-mat/0004497) and was half of it in CuCl (whose measured phonon we took from memory), and holes, edges of d or f bands and compounds of Pb, Bi or Po weren't tested."}, "notes": ["Spin–orbit coupling is left out. Where an edge is made of the levels of Au, other than s levels, it can change that carrier's mass severalfold, and the other values change with the mass.", "Masses are in electron masses, at the polar phonons' energy from each band edge, and α is the Fröhlich coupling. The model leaves out short-range forces, which can trap a carrier whatever its α.", "Here k is in the reciprocal vectors of the cell that is given."], "caution": "Some of these results are doubtful; see the notes after them.", "structure": {"cell": {"a": 8.185, "b": 3.503, "c": 6.198, "beta": 103.95}, "sites": [["Au", "2a", 0, 0, 0], ["Au", "2d", 0, 0.5, 0.5], ["S", "4i", 0.1454, 0, 0.7252]], "relaxed_in": "r²SCAN+rVV10", "starting_structure": "a calculated one from the Open Quantum Materials Database"}, "values": {"electron_frohlich_coupling": 0.054, "electron_polaron_binding_meV": 1.9, "electron_polaron_mass_m_e": 0.34, "hole_frohlich_coupling": null, "hole_polaron_binding_meV": null, "hole_polaron_mass_m_e": null, "mean_longitudinal_polar_phonon_meV": 36}, "ground_state": {"method": "r²SCAN+rVV10", "program": "dft", "energy_above_hull_meV_per_atom": 0, "magnetic_order": "none"}, "notes_on_the_results": {"notes": ["ε∞ is 11.04 and ε₀ is 11.7, and 1/ε∞ − 1/ε₀, as a mean over directions, is 0.00426. The longitudinal polar modes that screen most lie at about 41 meV.", "Electrons, at a point near k = (0.98, 0.29, 0.01): the conductivity mass is 0.34, and α uses ⟨√m⟩² = 0.43. Summed over the polar modes, α is 0.05, and with a mean phonon of 35 meV the length √(ħ/2mω) is 15.9 Å. The polaron is bound by 1.9 meV, and its mass is 0.34. With the band's anisotropy, the coupling is taken to add to the polaron's mass as α = 0.08 would in a round band. By direction and band, the masses run from about 0.21 to 3.7 or more, so one mass stands for them only roughly.", "Holes, at the zone-boundary point k = (1, 0, −0.5): the conductivity mass is 0.71, and α uses ⟨√m⟩² = 0.88. Summed over the polar modes, α is 0.08, and with a mean phonon of 35 meV the length √(ħ/2mω) is 11.1 Å. The polaron is bound by 2.9 meV, and its mass is 0.72. With the band's anisotropy, the coupling is taken to add to the polaron's mass as α = 0.11 would in a round band. By direction and band, the masses run from about 0.32 to 3.5 or more, so one mass stands for them only roughly. None of these numbers for the holes counts as a value, since in r²SCAN+rVV10 another valley at a point near k = (0.01, 0, 0.36), or a flat stretch of the band, lies within 0.05 eV of their edge, and the model leaves that out.", "With so narrow a calculated gap, ε∞ and a light band's mass can be far off, and the polarons' values with them.", "The remaining notes are on the crystal's structure and ground state.", "At its size, the gap in r²SCAN+rVV10 is typically 20 to 40% too narrow, by our tests, and can be under half the real one."]}, "run_times": {"this_property": ["r²SCAN+rVV10 finite-difference Γ-point phonons with their ground state (4 atoms, 240 k-points): 18 s on 16 vCPUs (AMD EPYC).", "r²SCAN DFPT permittivity and Born charges with their ground state (4 atoms, 240 k-points, further k-points of its own for the field's response): 23 s on 16 vCPUs (AMD EPYC).", "r²SCAN+rVV10 single point with band energies (4 atoms, 240 k-points, bands at 393 k-points): 9 s on 16 vCPUs (AMD EPYC).", "r²SCAN+rVV10 single point with band energies, 5 runs (4 atoms, 240 k-points): from 6 s (bands at 1 k-point) to 11 s (bands at 105 k-points) on 4 vCPUs (AMD EPYC), summing to 40 s.", "Together these used 16 vCPU-minutes."]}}